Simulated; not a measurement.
{"formula": "CsMgPO4", "space_group": "P2_1/c", "property": "spin–orbit splittings at the band edges", "method": {"name": "r²SCAN with spin–orbit coupling", "program": "dft", "known_error": "In our tests on 11 semiconductors with no atom heavier than tellurium, r²SCAN's split-off energies were typically 5% under the measured ones (in Carrier and Wei, arXiv:cond-mat/0403409), while its gaps are usually too narrow, and its spin splittings have had only one test against measurement (Sakano et al., arXiv:1205.3005)."}, "notes": ["The bands, and so the gap, were made self-consistent with spin–orbit coupling, with no atom moved.", "The crystal has an inversion, which with time reversal keeps every level twofold, so no band's spins are split.", "Coordinates of k are in the reciprocal axes of the conventional cell.", "The remaining notes are on the crystal's structure and ground state.", "The gap in r²SCAN is typically 20 to 30% too narrow, by our tests."], "structure": {"cell": {"a": 5.52, "b": 9.015, "c": 11.031, "beta": 119.34}, "sites": [["Cs", "4e", 0.0448, 0.0027, 0.2922], ["Mg", "4e", 0.3381, 0.6799, 0.5815], ["P", "4e", 0.3272, 0.2011, 0.0852], ["O", "4e", 0.0314, 0.2424, 0.4846], ["O", "4e", 0.3328, 0.0314, 0.0857], ["O", "4e", 0.4132, 0.2423, 0.732], ["O", "4e", 0.4716, 0.7385, 0.9625]], "relaxed_in": "r²SCAN", "starting_structure": "a measured one from the Crystallography Open Database"}, "values": {"r²SCAN_gap_without_the_coupling_eV": 5.39, "r²SCAN_gap_with_the_coupling_eV": 5.39, "valence_top_at": "zone-boundary point k = (0.5, 0, 0)", "conduction_bottom_at": "Γ", "valence_spin_splitting_meV": 0, "valence_spin_splitting_coefficient_α_eV_Å": 0, "conduction_spin_splitting_meV": 0, "conduction_spin_splitting_coefficient_α_eV_Å": 0}, "ground_state": {"method": "r²SCAN", "program": "dft", "energy_above_hull_meV_per_atom": 0, "magnetic_order": "none"}, "notes_on_the_results": {"notes": ["Without the coupling, neither edge is a threefold level that lies clear of the other bands, so no split-off energy is given."]}, "run_times": {"this_property": ["r²SCAN+SOC single point with band energies (28 atoms, 24 k-points, with a search for the band edges over many further k-points): 25 s on 16 vCPUs (AMD EPYC)."]}}